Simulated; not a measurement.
{"formula": "BiVO4", "space_group": "I4_1/a", "property": "an insulator's quasiparticle gap, as photoemission measures it", "method": {"name": "G₀W₀, starting from the crystal as relaxed in r²SCAN", "program": "dft", "settings": {"start": "HSE06"}, "as_run": ["G₀W₀ from HSE06, by the DFT code, on the structure that r²SCAN relaxed in the DFT code, with the screening's full dependence on frequency and without spin–orbit coupling or phonons."], "by_quantity": ["band gap, least direct gap: G₀W₀ from HSE06"], "in_general": "One step of many-body perturbation theory corrects a starting functional's band edges for screened exchange and correlation. Excitons, phonons and spin–orbit coupling, which usually lower absorption edges, are left out. Started from r²SCAN it averaged 0.1 eV above 24 simple solids' measured gaps, and started from HSE06 0.3, scattering by 0.2. Those tests extrapolated the basis, where this calculation takes the DFT code's correction for it, and their errors needn't hold where compact d or f levels form a band edge. The DFT code calculates the quasiparticle levels. Our own scripts extrapolate them in k-points, apply the DFT code's correction for the incomplete basis, interpolate the corrections onto the crystal's denser bands, and for heavy atoms may estimate spin–orbit coupling from its effect in r²SCAN."}, "notes": ["G₀W₀ from HSE06, by the DFT code, on the structure that r²SCAN relaxed in the DFT code, with the screening's full dependence on frequency and without spin–orbit coupling or phonons."], "caution": "Some of these results are doubtful; see the notes after them.", "structure": {"origin_choice": 2, "cell": {"a": 5.121, "c": 11.624}, "sites": [["Bi", "4a", 0, 0.25, 0.125], ["V", "4b", 0, 0.25, 0.625], ["O", "16f", 0.1391, -0.001, 0.2963]], "relaxed_in": "r²SCAN", "starting_structure": "a calculated one from the Materials Project"}, "values": {"band_gap_by_G₀W₀_from_HSE06_in_eV": 3.52, "least_direct_gap_by_G₀W₀_from_HSE06_in_eV": 3.59, "excess_of_the_least_direct_gap_over_the_band_gap_by_G₀W₀_from_HSE06_in_eV": 0.08}, "notes_on_the_results": {"notes": ["Band gap by G₀W₀: 3.52 eV, indirect, from a point near k = (0.32, 0.35, 0) to a point near k = (0.09, 0.5, 0). The least direct gap is 3.59 eV, at a point near k = (0.11, 0.46, 0). Here k is in the reciprocal axes of the conventional cell.", "In HSE06, G₀W₀'s two edge states lie 3.29 eV apart. With bare exact exchange in place of HSE06's exchange and correlation they would lie 12.1 eV apart, so screening takes back 8.6 eV. The quasiparticles' weights Z are 0.78 at the top and 0.76 at the bottom.", "Convergence: 64 k-points, with the screening and the empty bands cut off at 100 eV, give an unconverged 3.64 eV between the final edge states. Extrapolating the mesh, from 27 and 64 points, changes that by −0.01 eV. The DFT code's own correction for the incomplete basis, taken from two further runs on that finer mesh, one without it and one with it and with the program's own choice of bands and screening cutoff, changes those states' separation by −0.11 eV. An edge lies between the mesh's points, where the correction is interpolated. The numerical error is about ±0.25 eV, mostly from the basis. That error's share from the basis isn't measured for this crystal, but is taken as 40% of the correction, and at least 0.25 eV.", "The compact d levels of V converge very slowly with the basis in GW, so where they form a band edge, the gap rests on the DFT code's correction for that basis, and may be off by a few tenths of an eV. But its accuracy isn't established for V, where the error may be larger. Spin–orbit coupling narrows r²SCAN's gap by 0.14 eV."], "on_the_method": {"caveats": ["The compact d levels of V converge very slowly with the basis in GW, so where they form a band edge, the gap rests on the DFT code's correction for that basis, and may be off by a few tenths of an eV. But its accuracy isn't established for V, where the error may be larger.", "An edge lies between the mesh's points, where the correction is interpolated. The numerical error is about ±0.25 eV, mostly from the basis. That error's share from the basis isn't measured for this crystal, but is taken as 40% of the correction, and at least 0.25 eV."], "uncertainty_of_the_calculation": {"band gap": "0.25 eV"}}}, "run_times": {"this_calculation": ["G₀W₀@HSE06 quasiparticle energies with their ground state (12 atoms, 3×3×3 k-mesh, 398 bands, 100 eV screening cutoff): 47 s on 4 vCPUs (AMD EPYC).", "G₀W₀@HSE06 quasiparticle energies with their ground state (12 atoms, 4×4×4 k-mesh, 398 bands, 100 eV screening cutoff): 25 s on 16 vCPUs (AMD EPYC).", "G₀W₀@HSE06 quasiparticle energies without the basis correction, with their ground state (12 atoms, 4×4×4 k-mesh, 398 bands, 100 eV screening cutoff): 34 s on 16 vCPUs (Intel Xeon).", "G₀W₀@HSE06 quasiparticle energies with the basis correction, with their ground state (12 atoms, 4×4×4 k-mesh, 283 bands, 100 eV screening cutoff): 29 s on 16 vCPUs (Intel Xeon).", "r²SCAN single point with band energies, 2 runs (12 atoms, 75 k-points): 6 s (bands at 12 k-points) and 6 s (bands at 5 k-points) on 4 vCPUs (AMD EPYC).", "r²SCAN+SOC single point with band energies (12 atoms, 75 k-points, with a search for the band edges over many further k-points): 8 s on 16 vCPUs (Intel Xeon).", "Together these used 30 vCPU-minutes."]}}